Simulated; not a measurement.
{"step": "CH3C(CH)O* → CH3CCH* + O*", "face": "Ir(100)", "about": "Part of a network of reactions for the thermal atomic layer deposition of Ir on itself. The slab was cut from the crystal at rev-vdW-DF2's lattice (a = 3.859 Å), and is 7.7 Å thick, with its lowest 60% of atoms held. In rev-vdW-DF2 its surface energy is 22% above that of the lowest face that was tried, (111). In rev-vdW-DF2's tests of this slab with Cl, CO and an adatom, a finer k-mesh than the energies' moved an energy of adsorption by up to 0.009 eV (0.5%), a wider cell (where the site was the same) by 0.02 eV (0.9%), and more held layers by 0.06 eV (3.3%), where the percentages are of those energies' mean size. This face is as it was cut. A real clean Ir(100) takes on a denser, nearly hexagonal top layer, which many adsorbates undo, and which wasn't calculated.", "method": "Plane-wave PAW DFT in our DFT code. rev-vdW-DF2 made the structures and vibrations, from starts that learned potentials proposed, and r²SCAN+rVV10, optB88-vdW and RPBE are single points on those structures. optB88-vdW is close kin to rev-vdW-DF2, so their agreement shows little, and RPBE has no dispersion, so it binds large fragments too weakly. A star marks what is adsorbed. Each fragment is alone in its cell on a clean face, where a film that grows is crowded and rough. Energies are electronic, with no zero-point energy unless they say so. The slab is Ir80, with its lowest 48 atoms held, in a cell of 1.19 nm² by 25 Å, with a dipole correction. Its k-mesh is 2×2 shifted for structures and 3×3 shifted for energies, which are extrapolated from a Gaussian smearing of 0.2 eV. Each energy had a search for lower electronic states. rev-vdW-DF2's also tested for a magnet, and the other methods have spin only where it found one. Wavenumbers are with the slab held still, so by the reduced mass the stretch of a bond to one of its atoms is too low, by up to about half where that atom is much the lighter. Reactants and products are each at their lowest found, and apart, from runs that aren't among those timed here. Atoms count as bonded within 1.22 times the sum of their covalent radii plus 0.1 Å, and hollows of different stacking aren't told apart.", "search": "The learned potential PET-MAD began 18 scans and 40 guesses with the bonds half made, and refined the lowest, which it also tried at 24 other places. Another learned potential climbed from 32 copies of the lowest tops. DFT tried 2 of the lowest paths, and a lower one may exist. Moves between sites and conformers are taken to be faster than the step. One calculator jumped between all these structures, which is the likely cause of any warning on its trajectory's energy.", "known_errors": ["Against 15 barriers of small molecules on Ru, Rh, Ir and NiAl, derived from measurements (three are those of functionals that match molecular beams, one of them RPBE), the mean absolute error was 0.41 eV (46% of the mean size) in rev-vdW-DF2, 0.50 (55%) in r²SCAN+rVV10, 0.35 (39%) in optB88-vdW and 0.16 (18%) in RPBE. On average rev-vdW-DF2 put the 7 from the gas 0.56 eV (77%) too low, the 5 splittings on the surface 0.29 eV (31%) too low and the 3 recombinations 0.28 eV (22%) too high. In rev-vdW-DF2, 29 differences between them of over 0.2 eV (0.87 on average) were 58% off, and 86% had the right sign. So rev-vdW-DF2 missed our pass mark (0.2 eV and 25%, with differences under 50% off and 85% right in sign). RPBE met it. Trends between faces are barely tested. No measured case had a halogen, a precursor or a large ligand, or was on Mo or a silicide.", "A random 162 steps were searched again on PET-MAD alone, about three times as hard and from another seed. In rev-vdW-DF2 its top was over 0.1 eV lower (about 14% of a typical barrier) in 24, and that much higher in 11. Only 10 of the lower ones were converged saddles that lead to the products, and those were at most 0.5 eV lower.", "As a test of the program alone, VASP made r²SCAN+rVV10 single points on the same structures for 1099 steps of smaller fragments without spin. Its barriers differed from our DFT code's by a mean 0.004 eV (0.6% of their mean size), and by at most 0.03."], "outcome": "The top is a saddle that was converged on DFT's forces, with a negative curvature along its mode. DFT relaxations from its two sides gave the structures before and after it. Those could stop at 0.05 eV/Å, so either may be a shelf and no true minimum.", "top_above_the_reactants_eV": {"rev-vdW-DF2": 0.93, "r²SCAN+rVV10": 1.01, "optB88-vdW": 0.95, "RPBE": 0.98, "range": "0.08 eV, 8% of their mean size (0.08 eV without RPBE)"}, "reaction_energy_eV": {"rev-vdW-DF2": -0.37, "r²SCAN+rVV10": -0.31, "optB88-vdW": -0.35, "RPBE": -0.37, "range": "0.06 eV, 17% of their mean size (0.06 eV without RPBE)", "signs": "agree"}, "rates": {"about": "By transition-state theory, at kT/h over the highest in free energy of the top and the two sides, with no tunnelling, diffusion or count of equivalent paths. Where two fragments meet, a constant is per site, and is to be multiplied by both coverages. The adsorbate's atoms vibrate harmonically on a rigid slab, with imaginary modes and those under 50 cm⁻¹ raised to that, which understates the entropy of what is loosely bound.", "°C": [200, 300, 400], "forward": {"rev-vdW-DF2_zero_point_change_to_the_top_eV": -0.08, "rev-vdW-DF2_prefactor_over_the_top_at_300_°C_per_s": "8.7e+12", "log10_rate_constant_per_s": {"rev-vdW-DF2": [3.8, 5.5, 6.6], "r²SCAN+rVV10": [2.9, 4.7, 6.0], "optB88-vdW": [3.6, 5.2, 6.4], "RPBE": [3.3, 5.0, 6.2], "range": [0.9, 0.8, 0.6], "range_without_RPBE": [0.9, 0.8, 0.6]}}, "backward": {"rev-vdW-DF2_zero_point_change_to_the_top_eV": -0.01, "rev-vdW-DF2_prefactor_over_the_top_at_300_°C_per_s": "8.3e+12", "log10_rate_constant_per_s": {"rev-vdW-DF2": [-0.8, 1.6, 3.3], "r²SCAN+rVV10": [-1.1, 1.4, 3.1], "optB88-vdW": [-0.8, 1.6, 3.3], "RPBE": [-1.3, 1.2, 2.9], "range": [0.5, 0.4, 0.4], "range_without_RPBE": [0.3, 0.2, 0.2]}}}, "in_rev-vdW-DF2": {"apart": {"CH3C(CH)O*": "C to 2 Ir; O to 2 Ir", "CH3CCH*": "C to 2 Ir (×2)", "O*": "O to 2 Ir"}, "along_the_path": {"before": {"eV_against_the_top_on_the_structures_mesh": -0.94, "parting_C3–O8_Å": 1.35, "bonded": "C to 2 Ir; O to 2 Ir"}, "top": {"eV_against_the_top_on_the_structures_mesh": 0.0, "parting_C3–O8_Å": 1.92, "bonded": "C to 2 Ir (×2); O to 2 Ir"}, "after": {"eV_against_the_top_on_the_structures_mesh": -0.98, "parting_C3–O8_Å": 3.54, "bonded": "C to 2 Ir (×2); O to 2 Ir"}}, "at_the_top": {"bonds_to_the_slab_Å": {"C1–Ir(s)": [2.03, 2.13], "C3–Ir(s)": [2.16, 2.24], "O8–Ir(s)": [1.95, 2.03]}, "own_bonds_Å": {"C1–H2": 1.1, "C1–C3": 1.43, "C3–C4": 1.5, "C4–H5": 1.1, "C4–H6": 1.1, "C4–H7": 1.1}, "bader_charge_e": -0.82, "bader_charges_e": {"C1": -0.23, "H2": 0.07, "C3": -0.1, "C4": 0.05, "H5": 0.03, "H6": 0.05, "H7": 0.03, "O8": -0.72}, "work_function_eV": {"clean": 5.81, "with_it": 5.26}, "d_band_centre_of_the_bonded_atoms_when_clean_eV": -2.02, "largest_move_of_a_slab_atom_Å": 0.17, "wavenumbers_cm-1": "381i 82 133 177 244 321 365 402 415 517 636 783 912 974 1002 1106 1250 1340 1404 1419 2932 2993 3001 3020", "structure_Å": "C1 0.00 0.00 1.60; H2 -0.11 -0.69 2.45; C3 0.98 1.03 1.74; C4 1.74 1.29 3.00; H5 1.81 0.35 3.57; H6 1.20 2.03 3.61; H7 2.75 1.67 2.81; O8 -0.06 2.63 1.47; Ir(s) 1.49 -0.28 0.10; Ir(s) -1.34 -0.21 0.08; Ir(s) 1.47 2.54 0.15; Ir(s) -1.44 2.55 0.09"}}, "run_times": ["a search for a fragment's poses with the learned potential PET-MAD (88 atoms): 722 s on 16 vCPUs (Intel Xeon).", "a search for a step's saddles with the learned potential PET-MAD (88 atoms): 2,242 s on 16 vCPUs (AMD EPYC).", "rev-vdW-DF2 search for a saddle and its ends in our DFT code, with the learned potential PET-MAD choosing the steps (88 atoms): 1,130 s on 16 vCPUs (AMD EPYC).", "rev-vdW-DF2 relaxation of a slab in our DFT code (80 atoms): 58 s on 16 vCPUs (Intel Xeon).", "rev-vdW-DF2 single point on a slab in our DFT code, with a search for lower electronic states, 3 runs (80 to 88 atoms): 29 to 641 s each on 16 vCPUs (AMD EPYC, Intel Xeon).", "r²SCAN+rVV10 single point on a slab in our DFT code, with a search for lower electronic states, 2 runs (80 to 88 atoms): 193 to 1,058 s each on 16 vCPUs (AMD EPYC, Intel Xeon).", "optB88-vdW single point on a slab in our DFT code, with a search for lower electronic states, 2 runs (80 to 88 atoms): 49 to 87 s each on 16 vCPUs (AMD EPYC).", "RPBE single point on a slab in our DFT code, with a search for lower electronic states, 2 runs (80 to 88 atoms): 44 to 56 s each on 16 vCPUs (AMD EPYC).", "searches for saddles and their ends with a learned potential, and not DFT (88 atoms): 22 s on one shared H100.", "rev-vdW-DF2 force constants of an adsorbate by finite differences in our DFT code, 2 runs (88 atoms): 712 to 1,573 s each on 16 vCPUs (AMD EPYC, Intel Xeon)."]}